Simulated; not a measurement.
{"formula": "Ti4AuZn3", "space_group": "Pmma", "property": "Mössbauer parameters", "of": {"nucleus": "197Au"}, "method": {"name": "r²SCAN", "program": "dft", "known_error": "Those of linear gold(I) were 11 to 38% too small, and those of square-planar gold(III) up to 1.9 mm/s off, most of all where the measured one is near zero. These runs use the DFT code's usual PAW data, as the ground state did."}, "notes": ["The hyperfine field rests on the calculated magnetic order, leaves out its orbital and dipolar parts, which can be as large, and isn't given as a value. It has hardly been tested at this nucleus, and may be several times off.", "Spin–orbit coupling is left out, which can move the gradients at and beside Au. In our tests it moved some heavy elements' by next to nothing, and Bi's in Bi₂Se₃ by over half.", "The gradients are those of the magnetic state, whose order, uneven filling of the orbitals or slight distortion can give a site a gradient or an asymmetry that the structure's symmetry forbids.", "The line was fitted to shifts from −1.47 to +2.45 mm/s, so one outside that range may be further off.", "The remaining notes are on the crystal's structure and ground state.", "r²SCAN can give a metal moments that are too large, or that the real one lacks, and can choose the wrong order."], "structure": {"cell": {"a": 9.1, "b": 5.756, "c": 4.823}, "sites": [["Ti", "4g", 0, 0.2556, 0], ["Ti", "4k", 0.25, 0.2558, 0.3397], ["Au", "2c", 0, 0, 0.5], ["Zn", "2d", 0, 0.5, 0.5], ["Zn", "2e", 0.25, 0, 0.8388], ["Zn", "2f", 0.25, 0.5, 0.8374]], "relaxed_in": "r²SCAN", "starting_structure": "a calculated one from the Alexandria database"}, "values": {"sites": {"Au": {"isomer_shift_mm_per_s": null, "quadrupole_splitting_mm_per_s": -1.78, "Vzz_1e21_V_per_m2": -16.3, "asymmetry": 0.4, "Vzz_axis": "at 82° to its shortest bond (to Zn)", "contact_hyperfine_field_T": null}}}, "ground_state": {"method": "r²SCAN", "program": "dft", "energy_above_hull_meV_per_atom": 36, "magnetic_order": "ferromagnetic"}, "notes_on_the_results": {"notes": ["The parameters are for atoms at rest. Velocities are for the γ ray of 77.3 keV. The splitting has the sign of eQVzz, for the ground level's tabulated quadrupole moment Q of +547 mb (Stone, IAEA, INDC(NDS)-0833, 2021).", "At Au the isomer shift comes out as +4.94 mm/s.", "At Au the calculation gives a contact hyperfine field of −69.3 T, counted as positive along the crystal's net spin moment.", "By Löwdin's projections in the DFT code, Au's d orbitals hold 9.56 electrons, and dxy + dx²−y² − (dxz + dyz)/2 − dz² is +0.03, with z along the axis of Vzz. These counts move charge from anions to cations, so they compare only between sites with like neighbours, and to about 0.03 electron. A positive imbalance makes Vzz more positive, but uneven p orbitals, which aren't counted, often outweigh it.", "The isomer shift is against a source in Pt, from the density at the nucleus by a straight line that is fitted to the measured shifts of 12 sites. It misses those by nearly a fifth of their range, so the shift isn't given as a value."]}, "run_times": {"this_property": ["r²SCAN single point with electric field gradients (16 atoms, 720 k-points, spin-polarised): 91 s on 16 vCPUs (Intel Xeon).", "r²SCAN single point with electric field gradients on a coarser k-mesh as a check (16 atoms, 336 k-points, spin-polarised): 4.3 min on 4 vCPUs (Intel Xeon).", "r²SCAN single point (16 atoms, 384 k-points, spin-polarised): 83 s on 16 vCPUs (Intel Xeon).", "Together these used 64 vCPU-minutes."]}}